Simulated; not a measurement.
{"formula": "K2CeBr4Cl2", "space_group": "C2/m", "property": "band gap", "method": {"name": "HSE06, without phonons or spin–orbit coupling, but for the values that name the coupling", "program": "dft", "known_error": "In our three tests on gaps that end in an empty f level, HSE06 without spin–orbit coupling lay 0 to 1.1 eV above the measured optical gap."}, "notes": ["Coordinates of k are in the reciprocal axes of the conventional cell."], "structure": {"cell": {"a": 12.717, "b": 7.543, "c": 7.655, "beta": 126.91}, "sites": [["K", "4i", 0.2459, 0, 0.7529], ["Ce", "2a", 0, 0, 0], ["Br", "8j", 0.0462, 0.2565, 0.2987], ["Cl", "4i", 0.2484, 0, 0.1621]], "relaxed_in": "r²SCAN+rVV10", "starting_structure": "a calculated one, made by putting other elements into a structure from the Materials Project or the Crystallography Open Database and relaxing it with the learned potential PET-OMat"}, "values": {"band_gap_eV": 2.62, "gap_type": "indirect", "valence_top_at": "Γ", "conduction_bottom_at": "zone-boundary point k = (0.5, 0.5, 0)", "least_direct_gap_eV": 2.68, "least_direct_gap_at": "Γ", "band_gap_with_spin_orbit_eV": 2.54}, "ground_state": {"method": "r²SCAN+rVV10", "program": "dft", "energy_above_hull_meV_per_atom": 25, "band_gap_eV": 1.46, "magnetic_order": "none"}, "notes_on_the_results": {"notes": ["The gap with spin–orbit coupling is HSE06's, less the 0.08 eV that the coupling takes from the gap in r²SCAN on this structure."]}, "run_times": {"this_property": ["HSE06 single point with band energies (9 atoms, 60 k-points, bands at 4 k-points): 2.2 min on 16 vCPUs (Intel Xeon).", "r²SCAN single point, 2 runs (9 atoms): 9 s (3×3×3 k-mesh) and 21 s (5×5×5 k-mesh) on 4 vCPUs (Intel Xeon).", "r²SCAN single point with band energies, 2 runs (9 atoms, 3×3×3 k-mesh): 10 s (bands at 5 k-points) and 18 s (bands at 77 k-points) on 4 vCPUs (Intel Xeon).", "r²SCAN+SOC single point with band energies (9 atoms, 3×3×3 k-mesh, with a search for the band edges over many further k-points): 13 s on 16 vCPUs (Intel Xeon).", "Together these used 43 vCPU-minutes.", "Of these, the runs added for a study of the band edges with spin–orbit coupling (methods run: r²SCAN, r²SCAN+SOC) used 7.3 vCPU-minutes.", "A calculation may also rest on runs that weren't added for it."]}}